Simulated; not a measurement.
{"formula": "Th2N2Te", "space_group": "I4/mmm", "property": "dielectric response", "method": {"name": "r²SCAN perturbation theory, at 0 K", "program": "dft", "known_error": "In our tests against measurements, in r²SCAN, electronic permittivities of main-group and closed-shell compounds were typically 4% too high (65 crystals), and static ones from 20 to 40 were 16% off (20, mostly measured at room temperature)."}, "notes": ["The indices and the reflectance, at normal incidence, hold well below the gap and above the vibrations, and the polarisability is by Clausius and Mossotti's relation. A single permittivity is a mean over directions, and the single index and the reflectance follow from the mean electronic permittivity. The principal indices are listed lowest first, and the birefringence is their spread.", "Tensors have x along a and y in the plane of a and b, and a Born tensor is that of the atom at its site's listed position, with a row for each direction of the field.", "The listed frequencies are harmonic, at Γ and transverse, with each degenerate set given once. Stability away from Γ wasn't calculated.", "The values leave out spin–orbit coupling.", "The remaining notes are on the crystal's structure and ground state.", "The gap in r²SCAN is typically 20 to 30% too narrow, by our tests.", "With spin–orbit coupling a gap in r²SCAN is usually too narrow, so it needn't be nearer the real one than the gap without."], "caution": "Some of these results are doubtful; see the notes after them.", "values": {"static_permittivity": 32.0, "electronic_permittivity": 8.49, "ionic_permittivity": 23.5, "refractive_index": 2.91, "principal_refractive_indices": [2.768, 2.984, 2.984], "birefringence": 0.217, "reflectance_below_the_gap": 0.239, "electronic_polarisability_Å3_per_formula_unit": 18.9, "static_permittivity_tensor": [[39.0, 0, 0], [0, 39.0, 0], [0, 0, 17.9]], "electronic_permittivity_tensor": [[8.91, 0, 0], [0, 8.91, 0], [0, 0, 7.66]], "born_charges_e": [{"site": "Th", "mean": 5.66, "tensor": [[6.13, 0, 0], [0, 6.13, 0], [0, 0, 4.73]]}, {"site": "N", "mean": -4.22, "tensor": [[-4.57, 0, 0], [0, -4.57, 0], [0, 0, -3.51]]}, {"site": "Te", "mean": -2.89, "tensor": [[-3.11, 0, 0], [0, -3.11, 0], [0, 0, -2.44]]}], "infrared_active_frequencies_cm-1": [61, 92, 362, 514], "permittivity_that_each_adds": [12.8, 2.36, 7.3, 1.05], "other_optical_frequencies_cm-1": [114, 182, 364, 537], "highest_polar_longitudinal_frequency_cm-1": 612}, "structure": {"cell": {"a": 4.103, "c": 13.177}, "sites": [["Th", "4e", 0, 0, 0.3364], ["N", "4d", 0, 0.5, 0.25], ["Te", "2a", 0, 0, 0]], "relaxed_in": "r²SCAN", "starting_structure": "a measured one from the Crystallography Open Database"}, "ground_state": {"method": "r²SCAN", "program": "dft", "energy_above_hull_meV_per_atom": 0, "magnetic_order": "none"}, "notes_on_the_results": {"notes": ["The k-mesh may be coarse for the vibrations. It wasn't refined further, since a small error in their forces would change the static permittivity by under 4%.", "Of the 23.5 that the ions add to the mean permittivity, 12.8 comes from the vibration at 61 cm⁻¹ (kinetic energy 79% Te and 20% Th), 7.30 from that at 362 cm⁻¹ (95% N) and 2.36 from that at 92 cm⁻¹ (79% Te and 21% Th). The polar vibrations' mean frequency, weighted by what each adds and taken over inverse squares, is 78 cm⁻¹.", "The lowest optical vibration's kinetic energy is 79% Te and 20% Th, and the highest one's 100% N.", "The structure's symmetry forbids piezoelectricity."]}, "run_times": {"this_property": ["r²SCAN DFPT Γ-point phonons, permittivity and Born charges with their ground state (5 atoms, 147 k-points, further k-points of its own for the field's response): 43 s on 4 vCPUs (AMD EPYC)."]}}